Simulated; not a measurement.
{"formula": "V4GaSiC2", "space_group": "P-6m2", "property": "orbital make-up of the electronic states", "method": {"name": "r²SCAN, with Löwdin's projections of the states", "program": "our DFT code", "known_error": "In our tests on 61 crystals, our DFT code and VASP agreed within 0.05 eV on a centre and 1 point on a share nine times in ten, but another choice of orbitals often changes a share by 10 to 60% of itself, and typically moves a centre by 0.1 eV, or by 0.3 for an early metal's d and 0.7 for a metal's p."}, "notes": ["Our DFT code projects the states on free atoms' orbitals, made orthogonal by Löwdin's method, and our own script averages over energy, so counts and shares are approximate.", "A shell's centre is the mean energy of the middle 80% of its filled states, over all its element's atoms, and its marks are the means around their 10% and 90% points. Its count includes its share of the bonds, so a formally empty shell has one too.", "Energies are from the Fermi level, and states are counted down to −17 eV. A shell may have gaps between its marks, so its centre is a mean and needn't be a level. Weight in a distant band can pull a mark far out, and the centre too.", "Densities of states are of both spins, and are converged to about 5%, except beside narrow peaks and in dips. Those at the Fermi level are averaged over about 0.1 eV, so beside a steep edge they take in its tail.", "The rest of the states lies in shells that aren't named, such as most elements' outer s, or in no orbital, as between the atoms. Most metals' empty p shells aren't projected on, so their neighbours' counts and shares take in part of that weight."], "values": {"filled_shells": {"V 3d": {"electrons_per_atom": 3.9, "centre_eV": -2.76, "lower_mark_eV": -6.7, "upper_mark_eV": -0.4}, "Ga 4s": {"electrons_per_atom": 1.2, "centre_eV": -6.58, "lower_mark_eV": -9.6, "upper_mark_eV": -3.2}, "Ga 4p": {"electrons_per_atom": 2.3, "centre_eV": -3.45, "lower_mark_eV": null, "upper_mark_eV": -1.4}, "Si 3p": {"electrons_per_atom": 2.9, "centre_eV": -4.08, "lower_mark_eV": null, "upper_mark_eV": -1.7}, "C 2p": {"electrons_per_atom": 3.3, "centre_eV": -4.66, "lower_mark_eV": -6.2, "upper_mark_eV": -3.4}}, "states_at_the_fermi_level_per_eV_per_atom": 0.41, "mean_states_per_eV_per_atom_in_ranges_from_the_fermi_level": {"−1.5 to 0 eV": 0.44, "−0.3 to 0 eV": 0.59, "0 to 0.3 eV": 0.5, "0 to 1.5 eV": 0.86}, "shares_at_the_fermi_level_percent": {"V 3d": 88, "Si 3p": 6, "C 2p": 2, "Ga 4p": 2, "the rest": 2}, "states_at_the_fermi_level_per_eV_per_atom_of_its_element": {"V 3d": 0.73, "Ga 4s": 0.001, "Ga 4p": 0.061, "Si 3p": 0.19, "C 2p": 0.037}}, "structure": {"cell": {"a": 2.93, "c": 12.349}, "sites": [["V", "2g", 0, 0, 0.3472], ["V", "2h", "1/3", "2/3", 0.1685], ["Ga", "1a", 0, 0, 0], ["Si", "1d", "1/3", "2/3", 0.5], ["C", "2i", "2/3", "1/3", 0.2561]], "relaxed_in": "r²SCAN", "starting_structure": "a calculated one, made by putting other elements into a structure from the Materials Project or the Crystallography Open Database and relaxing it with the learned potential PET-OMat"}, "ground_state": {"method": "r²SCAN", "program": "our DFT code", "energy_above_hull_meV_per_atom": 22, "magnetic_order": "none"}, "notes_on_the_results": {"notes": ["Part of Ga 4p lies far down, among the s bands, which pull its lower mark down to −8.1 eV, so that isn't given as a value.", "Part of Si 3p lies far down, among the s bands, which pull its lower mark down to −8.6 eV, so that isn't given as a value.", "Within 1.5 eV of the Fermi level the density of states, per eV and atom and averaged over about 0.1 eV, is highest (1.47) at +1.40 eV. Within 1.5 eV of the Fermi level it is lowest (0.31) at −1.20 eV."]}, "run_times": {"this_property": ["Our DFT code, r²SCAN single point with density of states (8 atoms, 588 k-points, 4,056-point k-mesh for the density of states): 54 s on 4 vCPUs (AMD EPYC)."]}}